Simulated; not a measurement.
{"formula": "BaHfWN4", "space_group": "P2_1/m", "property": "Bader charges", "method": {"name": "r²SCAN, with Bader's analysis of the density", "program": "our DFT code", "known_error": "In our tests on over 100 crystals, our DFT code's and VASP's mean charges of an element differed by 0.01 e in the median, and by about 0.3 e at most, in perchlorates, where our DFT code's match a calculation with all the electrons."}, "notes": ["Sites are numbered by element in the order of the structure's list, and are given only where an element's atoms differ by 0.05 e or more.", "A Bader charge is not an oxidation state: in a salt it's usually smaller, and in an alloy it also counts how the atoms share the space.", "Our own script averages the atoms' charges, and gives any maximum of the density on a bond between two like atoms of a non-metal or metalloid to those atoms.", "The values leave out spin–orbit coupling.", "The remaining notes are on the crystal's structure and ground state.", "The gap in r²SCAN is typically 20 to 30% too narrow, by our tests."], "structure": {"cell": {"a": 5.732, "b": 5.887, "c": 7.403, "beta": 108.99}, "sites": [["Ba", "2e", 0.2188, 0.25, 0.4399], ["Hf", "2e", 0.3211, 0.25, 0.9681], ["W", "2e", 0.7738, 0.25, 0.8477], ["N", "2e", 0.0061, 0.25, 0.0779], ["N", "2e", 0.975, 0.25, 0.6949], ["N", "4f", 0.4579, 0.5124, 0.1746]], "relaxed_in": "r²SCAN", "starting_structure": "a calculated one from the Alexandria database"}, "values": {"mean_charges_e": {"Ba": 1.52, "Hf": 2.43, "W": 2.33, "N": -1.57}, "charges_of_unlike_sites_e": {"N1": -1.45, "N2": -1.6, "N3": -1.62}, "mean_basin_volumes_Å3": {"Ba": 26.8, "Hf": 11.4, "W": 11.8, "N": 17.0}}, "ground_state": {"method": "r²SCAN", "program": "our DFT code", "energy_above_hull_meV_per_atom": 72, "magnetic_order": "none"}, "run_times": {"this_property": ["Our DFT code, r²SCAN single point with Bader charges (14 atoms, 160 k-points): 39 s on 4 vCPUs (AMD EPYC)."]}}